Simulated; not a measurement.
{"formula": "CuGaO2", "space_group": "R-3m", "property": "doping limits", "method": {"name": "r²SCAN supercells of the charged native defects, at one k-point, corrected for their size, and set against HSE06's band edges", "program": "VASP 6.6.1, with our DFT code for the band edges and the permittivity, and pydefect 0.10.1 for the correction", "known_error": "Where two crystals' limits differed by 0.75 eV or more, the one with the lower value had reached the higher measured carrier density in 26 of 26 p-type pairs, mostly against three oxides, and 36 of 47 n-type ones, and in wide gaps the limits can be too hopeful by 0.7 eV or more."}, "notes": ["The limits are from vacancies of Cu, Ga and O; interstitial Cu, Ga and O; the antisites O on Cu, O on Ga, Cu on O, Ga on O, Ga on Cu and Cu on Ga. Net charges are in brackets, with any spin. With its electrons paired, each is taken at its usual charges, or, if it has none, at growing charges of both signs, up to one that is too great for it, and beyond 4 only as far as its ions' full charges lead. Unpaired electrons are tried where one of those states has a level for them. A listed state needn't be the defect's stable one anywhere in the gap, and at a high charge may include carriers that the host traps beside it. The supercell has 80 atoms, and its images lie 10.3 Å apart. There, at one mean-value k-point, away from Γ, VASP relaxed 74 defect structures with PBEsol, and then, with r²SCAN, each defect's best at each charge that it held. A relaxation stops, often at its first step in the second functional, once it is predicted to gain under 4 meV more in the first or 8 meV in the second, and that gain is counted. One that runs out of steps may have up to 50 meV left. The size correction (after Kumagai and Oba) uses a static permittivity of 6.9 to 11.3 by axis.", "A limit is the Fermi level at which the first of these native defects costs nothing, and says nothing of whether a dopant dissolves or is shallow.", "Aligned by the mean electrostatic potential, HSE06's valence-band top lies 0.83 eV below r²SCAN's, and its conduction-band bottom 0.31 eV above r²SCAN's, whose gap is 1.31 eV with the supercell's settings. HSE06 can make a gap this wide too narrow, and both limits too hopeful. In our tests the limits were up to 0.7 eV too hopeful in main-group oxides and nitrides, and the gaps fell shortest in salts, while those of titanates and a tantalate were about right. The chemical potentials are bounded by the crystal's competing phases, calculated in our DFT code with r²SCAN at 0 K, and by O₂ at 1000 K and 1 bar, with free energies from CODATA and the NIST-JANAF tables. Any lower form of its own formula is ignored.", "The remaining notes are on the crystal's structure and ground state.", "r²SCAN puts Cu's and Ag's filled d levels too high, so such a compound's gap is typically 0.8 to 1.5 eV too narrow, and can close."], "values": {"host_band_gap_eV": 2.45, "p_type_limit_above_valence_band_eV": -0.71, "n_type_limit_below_conduction_band_eV": 0.66, "growth_for_these_limits": "the best for each doping"}, "structure": {"cell": {"a": 2.966, "c": 17.149}, "sites": [["Cu", "3a", 0, 0, 0], ["Ga", "3b", 0, 0, 0.5], ["O", "6c", 0, 0, 0.1079]], "relaxed_in": "r²SCAN", "starting_structure": "a calculated one from the Materials Project"}, "ground_state": {"method": "r²SCAN", "program": "our DFT code", "energy_above_hull_meV_per_atom": 0, "magnetic_order": "none"}, "notes_on_the_results": {"notes": ["p-type limit: −0.71 eV, counted from the valence-band top into the gap, and so inside the band. Only with the Fermi level there would Ga on Cu (2+) cost nothing. This is in the growth that favours p-type doping most, with chemical potentials, counted from the elements at 0 K, of −0.10 eV for Cu, −3.05 eV for Ga and −1.44 eV for O, in equilibrium with solid CuO from the Materials Project and solid Ga₂O₃ from the Materials Project.", "In that growth, with the Fermi level at the valence-band top, the formation energies, in the order in which the donors would pin it, are 1.41 eV for Ga on Cu (2+), 3.28 eV for interstitial Ga (3+), 2.40 eV for the O vacancy (2+), 1.44 eV for interstitial Cu (+), 3.41 eV for interstitial Ga (2+, spin 1/2), 5.28 eV for Ga on O (3+), 2.04 eV for Ga on Cu (+, spin 1/2), 5.37 eV for Ga on O (2+, spin 1/2), 3.81 eV for Cu on O (+), 4.21 eV for interstitial Ga (+) and 6.61 eV for Ga on O (+). Ga on Cu (2+) has 2 O at 1.86 Å, where Cu had 2 O at 1.85 Å, and lies 0.6 Å off the site.", "n-type limit: 0.66 eV, counted from the conduction-band bottom into the gap. With the Fermi level there, Cu on Ga (−, spin 1/2) costs nothing. This is in the growth that favours n-type doping most, with chemical potentials, counted from the elements at 0 K, of 0.00 eV for Cu, −2.76 eV for Ga and −1.64 eV for O, in equilibrium with elemental Cu and solid Ga₂O₃ from the Materials Project.", "In that growth, with the Fermi level at the conduction-band bottom, the formation energies, in the order in which the acceptors would pin it, are −0.66 eV for Cu on Ga (−, spin 1/2), −0.44 eV for the Cu vacancy (−), −0.60 eV for the Ga vacancy (3−), −0.30 eV for Cu on Ga (2−), 1.31 eV for O on Ga (4−, spin 1/2), 2.14 eV for O on Ga (5−), 1.06 eV for the Ga vacancy (2−, spin 1/2), 1.72 eV for O on Cu (3−), 1.29 eV for interstitial O (2−), 1.42 eV for O on Cu (2−, spin 1/2), 1.80 eV for O on Ga (2−, spin 1/2), 3.31 eV for O on Ga (3−), 1.26 eV for interstitial O (−, spin 1/2), 2.14 eV for O on Cu (−), 9.54 eV for Ga on O (3−), 8.99 eV for Ga on O (2−, spin 1/2), 5.95 eV for Cu on O (−), 6.42 eV for O on Ga (−) and 8.66 eV for Ga on O (−). Where a defect costs more at a greater charge, by these energies it never takes that charge with the Fermi level in the gap. Cu on Ga (−, spin 1/2) has 6 O at 2.01 to 2.12 Å, where Ga had 6 O at 1.99 Å.", "The O vacancy (+), O on Cu (+), O on Ga (+), O on Ga (3+), O on Ga (2+), Cu on O (3+), Cu on O (2+), Ga on O (5+) and Ga on O (4+) are left out, since each doesn't hold that charge here, and takes electrons from the valence band or from distant atoms. Cu on O (3−) and Cu on O (2−) are left out, since each doesn't hold that charge here, and gives electrons to the conduction band or to distant atoms. Whether a defect holds a charge was tested only in PBEsol or r²SCAN, so a state that is left out might be held with the Fermi level between r²SCAN's band edge and HSE06's. The p-type limit lies beyond r²SCAN's own band edge, so such a state could pin the Fermi level sooner. A hole or an electron in a wide orbital that is made of a band's own states is taken to move with that band's edge from r²SCAN to HSE06. The formation energies above include that change, which is 0.83 eV for the Ga vacancy (2−, spin 1/2) and 3.32 eV for O on Ga (−). Far inside a band, a charge state that wasn't calculated can form first. So may one that the defect doesn't hold at the band's edge. Such a limit can therefore be too hopeful, by up to about 1 eV."]}, "run_times": {"this_property": ["Our DFT code, r²SCAN single point (4 atoms, 256 k-points): 2 s on 4 vCPUs (AMD EPYC).", "Our DFT code, HSE06 single point with band energies (4 atoms, 432 k-points, bands at 2 k-points): 19 s on 16 vCPUs (AMD EPYC).", "Our DFT code, r²SCAN single point with band energies (4 atoms, 400 k-points, bands at 4 k-points): 3 s on 4 vCPUs (AMD EPYC).", "Our DFT code, r²SCAN DFPT Γ-point phonons, permittivity and Born charges with their ground state (4 atoms, 432 k-points, further k-points of its own for the field's response): 21 s on 4 vCPUs (AMD EPYC).", "pydefect, finite-size charge corrections, 106 runs: 1 to 4 s each on 4 vCPUs, summing to 4.3 min.", "Its runs, timed or not, include those on the perfect crystal, and any on an element, but not those behind its hull of competing phases."]}}